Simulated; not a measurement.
{"formula": "PdAg14Au", "space_group": "Amm2", "property": "orbital make-up of the electronic states", "method": {"name": "r²SCAN, with Löwdin's projections of the states", "program": "our DFT code", "known_error": "In our tests on 61 crystals, our DFT code and VASP agreed within 0.05 eV on a centre and 1 point on a share nine times in ten, but another choice of orbitals often changes a share by 10 to 60% of itself, and typically moves a centre by 0.1 eV, or by 0.3 for an early metal's d and 0.7 for a metal's p."}, "notes": ["Our DFT code projects the states on free atoms' orbitals, made orthogonal by Löwdin's method, and our own script averages over energy, so counts and shares are approximate.", "A shell's centre is the mean energy of the middle 80% of its filled states, over all its element's atoms, and its marks are the means around their 10% and 90% points. Its count includes its share of the bonds, so a formally empty shell has one too.", "Energies are from the Fermi level, and states are counted down to −12 eV. A shell may have gaps between its marks, so its centre is a mean and needn't be a level. Weight in a distant band can pull a mark far out, and the centre too.", "Densities of states are of both spins, and are converged to about 5%, except beside narrow peaks and in dips. Those at the Fermi level are averaged over about 0.1 eV, so beside a steep edge they take in its tail.", "These states are calculated without spin–orbit coupling, which would split Au 5d."], "caution": "Some of these results are doubtful; see the notes after them.", "values": {"filled_shells": {"Pd 4d": {"electrons_per_atom": 9.6, "centre_eV": -2.15, "lower_mark_eV": -4.7, "upper_mark_eV": -1.3}, "Ag 4d": {"electrons_per_atom": 9.9, "centre_eV": -4.68, "lower_mark_eV": -6.1, "upper_mark_eV": -3.3}, "Au 5d": {"electrons_per_atom": 9.8, "centre_eV": -4.27, "lower_mark_eV": -6.0, "upper_mark_eV": -2.6}}, "states_at_the_fermi_level_per_eV_per_atom": 0.3, "mean_states_per_eV_per_atom_in_ranges_from_the_fermi_level": {"−1.5 to 0 eV": 0.29, "−0.3 to 0 eV": 0.28, "0 to 0.3 eV": 0.24, "0 to 1.5 eV": 0.25}, "shares_at_the_fermi_level_percent": {"Ag 4d": 13, "Pd 4d": 6, "Au 5d": 2, "the rest": 80}, "states_at_the_fermi_level_per_eV_per_atom_of_its_element": {"Pd 4d": 0.28, "Ag 4d": 0.044, "Au 5d": 0.086}}, "structure": {"cell": {"a": 9.463, "b": 5.791, "c": 10.004}, "sites": [["Pd", "2a", 0, 0, 0], ["Ag", "2b", 0.5, 0, 0.1658], ["Ag", "2b", 0.5, 0, 0.6656], ["Ag", "4c", 0.2494, 0, 0.8338], ["Ag", "4c", 0.2504, 0, 0.3329], ["Ag", "4d", 0, 0.2501, 0.2505], ["Ag", "4e", 0.5, 0.2499, 0.4159], ["Ag", "8f", 0.2483, 0.2485, 0.0828], ["Au", "2a", 0, 0, 0.4999]], "relaxed_in": "r²SCAN", "starting_structure": "a calculated one from the Alexandria database"}, "ground_state": {"method": "r²SCAN", "program": "our DFT code", "energy_above_hull_meV_per_atom": 6, "magnetic_order": "none"}, "notes_on_the_results": {"notes": ["Within 1.5 eV of the Fermi level the density of states, per eV and atom and averaged over about 0.1 eV, is highest (0.48) at the lower end of that range. Within 1.5 eV of the Fermi level it is lowest (0.18) at +0.30 eV.", "The rest of the states lies in shells that aren't named, such as most elements' outer s, or in no orbital, as between the atoms. At the Fermi level it is so large that the named shells are a poor description. Most metals' empty p shells aren't projected on, so their neighbours' counts and shares take in part of that weight."]}, "run_times": {"this_property": ["Our DFT code, r²SCAN single point with density of states (16 atoms, 196 k-points, 1,183-point k-mesh for the density of states): 91 s on 16 vCPUs (AMD EPYC)."]}}